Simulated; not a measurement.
{"what": "The passage of one Ru atom through monolayer 1H-MoS₂ with two S vacancies, one in each face and as close as they can be, at 2% biaxial tension.", "series": ["Metals through monolayer 1H-MoS₂ with two S vacancies, one in each face and as close as they can be, at 2% biaxial tension (the metal changes)", "Ru through monolayer 1H-MoS₂ with two S vacancies, one in each face and as close as they can be, under biaxial tension (the strain changes)"], "method": "Plane-wave PAW DFT in our DFT code, with a smooth cutoff about 450 eV, Gaussian smearing of 0.01 eV, a dipole correction and a search for lower electronic states at each minimum and top. Structures, and every value that names no other method, are from r²SCAN+rVV10 on Γ alone, at its own lattice constant. The values of HSE06+rVV10, rev-vdW-DF2, RPBE are single points at those structures, and not their own minima or saddles. HSE06's rVV10 has our DFT code's own fitted damping. RPBE has no dispersion. Each value under energies includes the change that r²SCAN+rVV10 gave on a Γ-centred 3×3 k-mesh. The periodic cell is neutral, with one guest, and the sheet free-standing, with no substrate, metal film or field. Energies are static, with no zero-point or thermal terms, and with collinear spin and no spin–orbit coupling.", "search": "The learned potential PET-MAD-S 1.6 proposed the structures: it dropped the atom on up to ten spots of each face (or of one, where they're alike) and put it at 16 random places in the sheet, all within 2.5 Å of the defect's middle, and relaxed 9 ways through, of which 1 had its minima relaxed in DFT. The minima and tops given here were then relaxed in r²SCAN+rVV10, with every atom free and the cell fixed, the tops by a climbing elastic band. The atom was also dropped into the widest channel in r²SCAN+rVV10 itself. The path is the lowest over all those hops, which may be joined through copies by symmetry. Hops that looked far lower than the highest weren't climbed. No path was tried on which the atom stays behind in place of one of the sheet's, so a lower route may exist.", "lab_check": "The barriers are unchecked, as we found no measured one for a metal's passage through a known opening. Against related measurements, mostly on supported sheets or bulk crystals, r²SCAN+rVV10 missed two of our marks. Taking a top under the free atom's energy plus 0.3 eV as passable, it gave 4 of 5 reported outcomes (3 of them inferred with DFT's help), but not the only one that was blocked, Au at bilayer silica. For K on graphene it gave a binding 46% (0.46 eV) stronger, and a height just over 7% lower, than those on graphite, against marks of 25% and 7%. It met our marks on 6 bond lengths in graphene's holes (1.2% off on average; 4 are EXAFS fits of N-doped carbon powders) and on adatoms' sites and magnetism (5 of 6 right, but not Co's site).", "known_errors": "The search can miss a lower path or minimum. A second one, with other random starts and twice the effort, moved 5 of 58 random cases' barriers by over 0.1 eV: one down by 0.4 eV (53%), and four up by 8 to 14%. Another learned potential led DFT to a barrier over 0.1 eV lower in 2 of 27 (by 4 to 5%), and to such a deeper minimum in 1 of 28 (by 7% of its binding). Cells about twice as large moved 10 barriers by 0.05 eV on average (1.5% of their mean, but 45% of the smallest), and their binding energies by up to 7%, though the cases that depend most on the k-mesh weren't among them. In 4 cases VASP, on the same structures, differed by up to 0.02 eV in the barrier (at most 8%) and up to 0.13 eV in the binding energy (29% of that one).", "definitions": "A minimum counts if the guest has pulled none of the sheet's atoms from its place and lies within 3.3 Å of the defect's axis, or else only where no other was found. A landing is the lowest such one that an atom dropped from that side relaxed into, which can lie within the sheet, or at which the proposed paths stopped at over 2.1 Å from the middle on that side, if the way from there has the same top. A barrier is the path's top over that landing, so it leaves out the energy to get away again afterwards. The binding energy is the free atom's and the empty sheet's, less that of the deepest minimum that counts, which needn't lie on the path. A height is over the sheet's middle plane, as that lies about the atom. The solid metal is hcp Ru.", "empty_sheet": {"cell": "Mo27S52", "unstrained_lattice_constant_A": 3.172, "faces_are_alike": true, "widest_straight_channel_radius_to_the_nuclei_A": 1.77, "cell_moment_muB": {"r²SCAN+rVV10": 0.0, "HSE06+rVV10": 0.0, "rev-vdW-DF2": 0.0, "RPBE": 0.0}, "highest_filled_and_lowest_empty_level_from_the_upper_vacuum_eV": {"r²SCAN+rVV10": [-5.95, -5.02], "HSE06+rVV10": [-6.26, -4.85]}, "about": "This is the lowest form that was found from starts near the plain cut. One whose atoms have hopped to other sites could be lower.", "largest_move_as_the_opening_relaxed_A": 0.18}, "free_atom_moment_muB": {"r²SCAN+rVV10": 4.0, "HSE06+rVV10": 4.0, "rev-vdW-DF2": 4.0, "RPBE": 4.0}, "outcome": "In r²SCAN+rVV10 the cell's moment is 2 μB at the upper landing and 0 at the top, so the barrier assumes that the spin changes freely on the way. In r²SCAN+rVV10 the opening holds the atom 2.0 eV more tightly than the perfect sheet does, so getting away costs more than passing.", "energies": {"barrier_from_above_eV": {"r²SCAN+rVV10": 1.49, "HSE06+rVV10": 1.38, "rev-vdW-DF2": 1.28, "RPBE": 1.64}, "binding_energy_eV": {"r²SCAN+rVV10": 4.93, "HSE06+rVV10": 4.76, "rev-vdW-DF2": 5.1, "RPBE": 4.06}, "top_over_the_free_atom_eV": {"r²SCAN+rVV10": -3.44, "HSE06+rVV10": -3.39, "rev-vdW-DF2": -3.82, "RPBE": -2.42}, "deepest_minimum_over_the_solid_metal_eV": {"r²SCAN+rVV10": 1.74}, "top_over_the_solid_metal_eV": {"r²SCAN+rVV10": 3.23}, "deepest_minimum_over_an_adatom_on_the_perfect_sheet_eV": {"r²SCAN+rVV10": -1.96, "HSE06+rVV10": -2.14, "rev-vdW-DF2": -1.81, "RPBE": -1.7}, "top_over_an_adatom_on_the_perfect_sheet_eV": {"r²SCAN+rVV10": -0.47, "HSE06+rVV10": -0.77, "rev-vdW-DF2": -0.53, "RPBE": -0.06}}, "agreement": {"barrier_from_above": "The 4 functionals span 0.36 eV (24% of r²SCAN+rVV10's value), and agree on the sign.", "binding_energy": "The 4 functionals span 1.04 eV (21% of r²SCAN+rVV10's value), and agree on the sign.", "top_over_the_free_atom": "The 4 functionals span 1.40 eV (41% of r²SCAN+rVV10's value), and agree on the sign."}, "rates": {"about": "log₁₀ of the passages a second of an atom at the upper landing, by Arrhenius's law with an assumed, and not calculated, attempt frequency of 10¹³ per second. It leaves out getting away on the far side, and the atom's leaving by easier ways.", "at_100_C": {"r²SCAN+rVV10": -7.1, "HSE06+rVV10": -5.6, "rev-vdW-DF2": -4.3, "RPBE": -9.1, "spread_in_decades": 4.9}, "at_400_C": {"r²SCAN+rVV10": 1.8, "HSE06+rVV10": 2.7, "rev-vdW-DF2": 3.4, "RPBE": 0.7, "spread_in_decades": 2.7}}, "landing_from_above": {"height_A": 1.85, "nearest_neighbours_A": {"Mo": [2.56, 2.59, 2.59]}, "guest_hirshfeld_moment_muB": 1.88, "guest_bader_charge_e": 0.06, "largest_move_of_a_sheet_atom_A": 0.1, "cell_moment_muB": {"r²SCAN+rVV10": 2.0, "HSE06+rVV10": 2.0, "rev-vdW-DF2": 2.0, "RPBE": 2.0}, "highest_filled_and_lowest_empty_level_from_the_upper_vacuum_eV": {"r²SCAN+rVV10": [-5.43, -4.75], "HSE06+rVV10": [-5.91, -4.62]}}, "top_of_the_path": {"height_A": 0.0, "nearest_neighbours_A": {"Mo": [2.25, 2.29, 2.29]}, "guest_hirshfeld_moment_muB": 0.79, "guest_bader_charge_e": -0.36, "largest_move_of_a_sheet_atom_A": 0.67, "cell_moment_muB": {"r²SCAN+rVV10": 0.0, "HSE06+rVV10": 2.0, "rev-vdW-DF2": 0.0, "RPBE": 2.0}, "about_the_moments": "On the finer k-mesh r²SCAN+rVV10 gives the cell 2.0 μB, so these moments, and the splitting of any levels, come partly from the coarser one.", "highest_filled_and_lowest_empty_level_from_the_upper_vacuum_eV": {"r²SCAN+rVV10": [-5.77, -5.6], "HSE06+rVV10": [-6.12, -5.55]}, "energy_of_bending_the_sheet_alone_eV": 2.72}, "path": {"about": "From above to below, in r²SCAN+rVV10, without the finer mesh. Energies count from the landing from above, and the images' include the smearing's entropy.", "steps": [{"minimum_eV": 0.0, "height_A": 1.85, "nearest_neighbours_A": {"Mo": [2.56, 2.59, 2.59]}}, {"hop": "climbed", "top_eV": 1.5, "images_height_A": [1.85, 1.32, 0.72, 0.0, -0.7, -1.36, -1.85], "images_eV": [0.0, 0.21, 0.36, 1.5, 0.37, 0.21, 0.0], "images_cell_moment_muB": [2.0, 0.0, 0.0, 0.0, 0.0, 0.0, 2.0]}, {"minimum_eV": 0.0, "height_A": -1.85, "nearest_neighbours_A": {"Mo": [2.56, 2.59, 2.59]}}], "crosses_this_far_from_the_axis_A": 0.1}, "structures": {"about": "Cartesian positions in Å, from r²SCAN+rVV10, of the guest and of 24 of the sheet's atoms about its way.", "cell": [[14.561, 8.407, 0.0], [-14.561, 8.407, 0.0], [0.0, 0.0, 17.0]], "empty": ["Mo 3.17 -1.83 0.00", "Mo 1.47 0.85 0.00", "S 3.11 0.02 1.53", "S 3.11 0.02 -1.53", "Mo 4.81 0.94 0.00", "Mo -1.47 0.85 0.00", "Mo -3.22 3.69 0.00", "S -1.57 2.69 1.53", "S -1.57 2.69 -1.53", "Mo 0.00 3.67 0.00", "S 1.57 2.69 1.53", "S 1.57 2.69 -1.53", "Mo 3.22 3.69 0.00", "Mo -1.59 -4.63 0.00", "Mo -3.17 -1.83 0.00", "S -1.54 -2.71 1.53", "S -1.54 -2.71 -1.53", "Mo 1.59 -4.63 0.00", "Mo 0.00 -1.69 0.00", "S 1.54 -2.71 1.53", "S 1.54 -2.71 -1.53", "Mo -4.81 0.94 0.00", "S -3.11 0.02 1.53", "S -3.11 0.02 -1.53"], "landing_from_above": ["Ru -0.01 0.01 1.84", "Mo 3.19 -1.84 0.01", "Mo 1.55 0.91 -0.01", "S 3.14 0.02 1.54", "S 3.17 0.00 -1.54", "Mo 4.83 0.94 0.00", "Mo -1.54 0.89 -0.01", "Mo -3.22 3.71 0.00", "S -1.58 2.72 1.53", "S -1.58 2.74 -1.54", "Mo 0.01 3.70 0.00", "S 1.58 2.72 1.54", "S 1.58 2.75 -1.56", "Mo 3.22 3.71 0.00", "Mo -1.60 -4.65 0.00", "Mo -3.20 -1.86 0.00", "S -1.56 -2.73 1.54", "S -1.59 -2.74 -1.56", "Mo 1.60 -4.65 0.00", "Mo -0.02 -1.79 -0.02", "S 1.55 -2.73 1.54", "S 1.58 -2.74 -1.54", "Mo -4.82 0.93 0.00", "S -3.14 0.01 1.53", "S -3.17 -0.01 -1.54"], "top_of_the_path": ["Ru 0.10 0.05 0.00", "Mo 3.21 -1.84 0.00", "Mo 2.04 1.18 0.00", "S 3.36 0.01 1.58", "S 3.36 0.01 -1.58", "Mo 4.98 0.91 0.00", "Mo -1.96 1.07 0.00", "Mo -3.26 3.78 0.00", "S -1.64 2.84 1.57", "S -1.65 2.84 -1.57", "Mo 0.01 3.71 0.00", "S 1.69 2.91 1.58", "S 1.69 2.91 -1.58", "Mo 3.28 3.86 0.00", "Mo -1.68 -4.76 0.00", "Mo -3.25 -1.88 0.00", "S -1.68 -2.88 1.58", "S -1.68 -2.88 -1.58", "Mo 1.65 -4.71 0.00", "Mo -0.05 -2.23 0.00", "S 1.63 -2.84 1.57", "S 1.63 -2.84 -1.57", "Mo -4.96 0.92 0.00", "S -3.34 -0.01 1.58", "S -3.34 -0.01 -1.58"]}, "run_times": ["relaxation with r²SCAN+rVV10 in our DFT code (3 atoms): 6 s on 8 vCPUs (AMD EPYC).", "starting structures, relaxed by the learned potential PET-MAD-S 1.6 (79 atoms): 62 s on 4 vCPUs (AMD EPYC).", "r²SCAN+rVV10 relaxations in our DFT code, with searches for lower electronic states, 18 runs (79 to 80 atoms): 154 to 925 s each on 16 vCPUs (AMD EPYC).", "a search for resting places and paths, by the learned potential PET-MAD-S 1.6 (80 atoms): 1,364 s on 8 vCPUs (AMD EPYC).", "r²SCAN+rVV10 climbing elastic band in our DFT code, with a search for lower electronic states at its top (80 atoms): 1,670 s on 16 vCPUs (AMD EPYC).", "single points in our DFT code, with searches for lower electronic states, by r²SCAN+rVV10, rev-vdW-DF2, RPBE, 4 runs (1 to 80 atoms): 30 to 1,018 s each on 16 vCPUs (AMD EPYC).", "HSE06+rVV10 single point in our DFT code, started from r²SCAN+rVV10's, with searches for lower electronic states, 4 runs (1 to 80 atoms): 26 to 115 s each on one H200.", "single points in our DFT code, with searches for lower electronic states, by r²SCAN+rVV10 (79 atoms): 269 s on 16 vCPUs (AMD EPYC).", "r²SCAN+rVV10 relaxation of the solid metal in our DFT code (2 atoms): 10 s on 8 vCPUs (AMD EPYC)."]}